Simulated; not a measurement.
{"formula": "Cu3In2GaSe6", "space_group": "C2", "property": "point defect", "of": {"defect": "N on Se's site", "site": ["Se", "4c", 0.2326, 0.1303, -0.0034]}, "method": {"name": "r²SCAN supercell at one k-point, searched from several starting structures in PBEsol, corrected for its size, and set against HSE06's band edges", "program": "VASP 6.6.1, with our DFT code for the band edges and the permittivity, and pydefect 0.10.1 for the correction", "known_error": "Twenty-four acceptors' levels were 0.26 eV from measured ones on average, and mostly too deep; formation energies were 0.5 eV off for Schottky and Frenkel pairs, nearly all in halides, and a like calculation of neutral oxygen vacancies was 0.8 eV off."}, "notes": ["N₂ is taken as no richer than at 1000 K and 1 bar, and all else is at 0 K.", "Only the nearest neighbours are listed, so longer bonds may be left out.", "The remaining notes are on the crystal's structure and ground state.", "r²SCAN puts Cu's and Ag's filled d levels too high, so such a compound's gap is typically 0.6 to 1.1 eV too narrow, and can close."], "values": {"host_band_gap_eV": 0.95, "stable_charges": [0, -1], "transition_levels": [{"charges": "0/-1", "above_valence_band_eV": 0.04, "below_conduction_band_eV": 0.91, "kind": "shallow acceptor"}], "formation_energy_with_fermi_level_at_valence_band_top_eV": {"0": 2.86, "-1": 2.9}, "formation_energy_with_fermi_level_in_mid_gap_eV": 2.43, "growth_for_these_energies": {"favours_the_defect": "most", "chemical_potentials_from_elements_at_0_K_eV": {"N": -1.03, "Se": -0.87}, "in_equilibrium_with": ["elemental Cu", "N₂ gas at 1000 K and 1 bar", "solid CuInSe₂ from the Materials Project", "solid InSe from the Materials Project"]}}, "structure": {"cell": {"a": 8.107, "b": 11.491, "c": 12.828, "beta": 108.41}, "sites": [["Cu", "2a", 0, 0, 0], ["Cu", "2b", 0, 0.2508, 0.5], ["Cu", "4c", 0.1661, 0.502, 0.3288], ["Cu", "4c", 0.1717, 0.7517, 0.8412], ["In", "2a", 0, 0.501, 0], ["In", "2b", 0, 0.7516, 0.5], ["In", "4c", 0.1656, 1.0014, 0.3295], ["Ga", "4c", 0.1659, 0.2509, 0.8318], ["Se", "4c", 0.0745, 0.6287, 0.6802], ["Se", "4c", 0.0765, 0.8686, 0.1552], ["Se", "4c", 0.089, 0.3692, 0.1752], ["Se", "4c", 0.0968, 0.1321, 0.6652], ["Se", "4c", 0.2306, 0.3798, 0.4897], ["Se", "4c", 0.2326, 0.1303, -0.0034]], "relaxed_in": "r²SCAN", "starting_structure": "a calculated one from the Materials Project"}, "ground_state": {"method": "r²SCAN", "program": "our DFT code", "energy_above_hull_meV_per_atom": 4, "magnetic_order": "none"}, "notes_on_the_results": {"notes": ["Charges from +1 to −1 were calculated, in a supercell of 72 atoms whose images lie 11.5 Å apart. There, at one mean-value k-point, away from Γ, VASP relaxed ten defect structures with PBEsol, and then, with r²SCAN, the best at each charge that the defect held. A relaxation stops, often at its first step in the second functional, once it is predicted to gain under 4 meV more in the first or 8 meV in the second, and that gain is counted. One that runs out of steps may have up to 50 meV left. The size correction (after Kumagai and Oba) uses a static permittivity of 11.7 to 12.3 by axis, from our DFT code's perturbation theory with r²SCAN. That functional gives this crystal a direct gap of only 0.20 eV, so the permittivity is a rough one, from a coarse k-mesh that avoids the points of high symmetry. Of three sites it is on the one that is lowest at a charge of −1, by 0.04 and 0.16 eV in PBEsol. Its other charges were started only there, and on another site its levels may differ. Of the six sites that Se has, only three were calculated.", "Aligned by the mean electrostatic potential, HSE06's valence-band top lies 0.58 eV below r²SCAN's, and its conduction-band bottom 0.17 eV above r²SCAN's, whose gap is 0.21 eV with the supercell's settings. Unless it is said below, a deep level stays put while those edges move, so its depth changes by that edge's shift.", "The level (0/−1) is shallow: no deeper state of its hole was found by a search that began in PBEsol, and a hydrogen-like model with a calculated band mass of 0.46 free-electron masses binds it by roughly 0.043 eV.", "At a charge of −1, it has 1 Ga at 1.91 Å, 2 Cu at 1.96 Å and 1 In at 2.13 Å, where Se had 2 Cu at 2.42 Å, 1 Ga at 2.44 Å and 1 In at 2.62 Å.", "These energies put the crystal 4 meV per atom above its competing phases of other formulas, which is within the functional's error, so it is taken as level with them, which narrows the chemical potentials' range or fixes them."]}, "run_times": {"this_property": ["Our DFT code, r²SCAN single point (24 atoms, 18 k-points): 31 s on 4 vCPUs (AMD EPYC).", "Our DFT code, HSE06 single point, 2 runs (24 atoms, 30 k-points): 5.0 to 5.2 min each on 32 vCPUs (AMD EPYC).", "Our DFT code, HSE06 single point with band energies (24 atoms, 30 k-points, bands at 5 k-points): 8.4 min on 32 vCPUs (AMD EPYC).", "Our DFT code, r²SCAN single point with band energies (24 atoms, 45 k-points, bands at 4 k-points): 22 s on 16 vCPUs (AMD EPYC).", "Our DFT code, r²SCAN DFPT permittivity and Born charges with their ground state (24 atoms, 18 k-points): 20 min on 16 vCPUs (AMD EPYC).", "Our DFT code, r²SCAN DFPT Γ-point phonons with their ground state (24 atoms, 18 k-points): 3.8 min on 16 vCPUs (AMD EPYC).", "pydefect, finite-size charge corrections, 9 runs: 3 to 4 s each on 4 vCPUs (AMD EPYC), summing to 30 s.", "Its runs, timed or not, include those on the perfect crystal, and any on an element, but not those behind its hull of competing phases."]}}